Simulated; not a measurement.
{"material": "amorphous SiO₂/largely crystalline HfO₂ with an oxide layer of 75% Ga and 25% Al", "family": "dipole layers between amorphous silica and largely crystalline hafnia", "design": {"dopant": "Al", "codopant": "Ga", "share": 75}, "added_cations_1e14_per_cm2": {"Al": 1.81, "Ga": 5.44}, "method": "Learned potentials made this structure. NEP89 quenched the two films, and PET-MAD relaxed them, and then, with every mass set to 25 u, melted the middle of the stack at 5000 K, held it at 3200 K for 4.5 ps, cooled it to 1400 K in 9 ps and then to 100 K, and relaxed it. r²SCAN at 500 eV (PAW, Γ point, dipole correction) then relaxed it for up to 12 steps, towards 0.12 eV/Å. Atoms tagged 0 stayed where the potentials put them, and those tagged 2 moved as one body. The undoped stacks' and crystalline oxides' values were calculated beforehand in the DFT code, with the same PAW files. A threshold shift is the vacuum step of a blank, which is the same stack with a layer of HfO₂, less this stack's.", "check_against_measurements": "This method missed its check: for six elements, differences between mean shifts were 0.32 V off, where 0.25 was allowed and predicting no change gives 0.44. That supports a large change's direction, and not its size. The other quantities are unchecked. Measured with Al alone, in other stacks: +40 mV for each 10¹⁴/cm² (Suarez-Segovia et al., IEEE Electron Device Letters), and +0.12 V for 0.56 nm of its oxide (Zheng et al., IEEE Transactions on Electron Devices, 2022). No measured shift was compared for Ga.", "limits": "There is no silicon channel, gate metal or fixed charge, and the layer was put at the interface by hand. The potentials have no explicit long-range electrostatics. PET-MAD's energies favour large dipoles more than r²SCAN's do, so it probably exaggerates differences between layers. The slab's free faces can set its gap. The melt's height is fixed by an assumed volume for each oxide, which the added thickness mostly repeats.", "note": "This is one small glass. Its step scatters from glass to glass by 0.6 to 1.2 V, depending on the layer, so only the mean of many is a prediction. A state's shares are as the DFT code divides it among the atoms, and another division would give other shares.", "zero_of_the_shifts": "The blank only adds HfO₂ to HfO₂, which should shift nothing, yet its vacuum step lies 0.26 ± 0.05 V from that of the stack with no layer, for an unknown cause. So the zero of these shifts is unsure by about that much, and those from the blank were mostly more negative than the measured ones.", "threshold_shift_of_all_cells_V": {"mean": 0.098, "standard_error": 0.073, "cells": 128, "mean_from_the_stack_with_no_layer": 0.363}, "r2SCAN": {"vacuum_step_hafnia_less_silica_eV": -1.493, "slab_gap_eV": 3.822, "highest_filled_state_shares": {"Si": 0.0, "O": 0.95, "Hf": 0.04, "Ga": 0.0, "Al": 0.0}, "lowest_empty_state_shares": {"Si": 0.05, "O": 0.55, "Hf": 0.21, "Ga": 0.18, "Al": 0.01}, "threshold_shift_V": 0.252, "largest_force_left_eV_per_angstrom": 0.104, "dopants": {"Al": {"effective_coordination_number": 3.93, "oxygen_bond_angstrom": 1.759, "share_of_its_oxygens_on_Si": 0.14, "share_of_its_oxygens_on_Hf": 0.86}, "Ga": {"effective_coordination_number": 4.1, "oxygen_bond_angstrom": 1.871, "share_of_its_oxygens_on_Si": 0.73, "share_of_its_oxygens_on_Hf": 0.5}}, "Si_O_Si_bridges": 38, "oxygens_on_one_Si": 21, "O_O_bonds": 0}, "structure_from_the_learned_potentials": {"cell_angstrom": [10.5, 10.5, 29.0], "elements": "Si Si O O O O Si Si O Si Si Si O O Si O O O O O Si Si Si O Si Si O O Si Si O Si O O O O O Si Si O O O O O O O O O O O Si O Si O O O Si O O O Si O O O O O O O O Si Si O O O O O Hf Hf Hf O O O Hf O O O O O Hf O Hf O Hf O O O O Hf O O Hf O Hf Hf Hf O O Hf Hf O Hf O O O O O Hf O O O O O Hf Hf Hf O Hf O Hf O O O O O O Hf O O O O O Hf O Hf Ga Ga Al O O O Ga O O Ga O O O Al O O O Ga O Ga", "tags": "11101110100010000010101010011111000100001110011001001010010111100110010111211111121212222121212112221222111211222212111221212112221111222222112111111111111111111111", "positions_angstrom": [[10.316, 9.297, 13.562], [8.211, 1.024, 9.383], [1.784, 5.628, 9.694], [2.651, 1.291, 7.402], [4.245, 9.109, 13.813], [6.919, 8.271, 13.053], [4.095, 9.833, 15.231], [8.625, 1.405, 6.293], [5.06, 8.814, 16.074], [2.862, 2.906, 7.333], [1.826, 6.92, 8.686], [10.411, 3.842, 6.243], [4.129, 4.74, 15.872], [6.499, 3.457, 7.566], [7.624, 4.631, 7.61], [4.256, 3.054, 6.411], [7.015, 5.874, 6.786], [8.949, 10.359, 5.87], [2.559, 2.327, 16.524], [7.37, 8.236, 5.744], [0.514, 1.523, 10.622], [3.783, 0.12, 7.44], [2.068, 4.012, 9.909], [3.461, 9.398, 6.409], [8.102, 8.083, 11.983], [7.291, 8.768, 8.951], [8.755, 1.414, 7.936], [10.225, 2.511, 15.363], [9.214, 5.148, 12.542], [7.745, 3.882, 10.405], [0.843, 2.892, 9.738], [6.992, 3.51, 13.022], [2.096, 7.242, 5.539], [6.136, 8.044, 8.061], [7.091, 1.838, 5.807], [2.462, 6.77, 13.478], [9.135, 4.276, 7.156], [0.604, 6.722, 6.027], [6.324, 7.329, 6.597], [3.176, 3.6, 8.791], [7.145, 6.806, 15.582], [1.352, 9.434, 13.196], [7.519, 2.352, 9.978], [7.843, 4.937, 9.174], [9.776, 2.42, 5.661], [7.597, 8.155, 10.438], [1.574, 8.371, 9.381], [1.421, 3.504, 6.826], [3.222, 7.095, 7.862], [9.113, 4.185, 11.255], [3.409, 7.758, 6.384], [8.639, 8.682, 7.992], [6.11, 1.364, 16.27], [4.869, 7.239, 5.875], [3.373, 8.896, 11.167], [10.0, 7.893, 5.762], [8.78, 8.806, 6.343], [1.651, 0.368, 10.334], [7.026, 10.352, 9.198], [6.564, 4.037, 11.545], [3.365, 5.745, 14.664], [0.228, 4.979, 13.154], [2.646, 3.832, 11.387], [5.224, 0.85, 7.215], [3.758, 9.966, 8.901], [2.776, 4.306, 13.995], [4.886, 6.303, 14.303], [0.204, 5.249, 5.406], [0.657, 6.54, 7.644], [2.565, 9.565, 9.954], [5.748, 2.313, 6.694], [9.573, 0.807, 10.256], [3.266, 7.589, 17.927], [0.966, 2.285, 19.849], [7.914, 2.49, 23.588], [5.532, 2.837, 16.525], [8.95, 7.355, 16.25], [5.129, 4.176, 19.419], [7.695, 9.937, 18.311], [7.844, 2.143, 13.062], [3.794, 2.383, 19.281], [2.664, 5.995, 23.582], [10.127, 7.631, 19.494], [10.356, 2.493, 23.531], [0.738, 4.28, 17.581], [7.916, 5.989, 23.583], [2.658, 9.494, 23.586], [10.31, 7.746, 21.575], [9.061, 7.742, 23.161], [5.742, 3.513, 14.067], [6.474, 9.49, 22.061], [3.196, 4.716, 18.666], [9.062, 0.739, 23.163], [2.175, 6.246, 15.761], [7.587, 4.236, 21.772], [8.624, 9.182, 16.737], [0.946, 0.579, 17.632], [3.808, 0.741, 23.161], [5.06, 0.74, 21.577], [7.589, 0.738, 21.775], [2.11, 2.956, 18.391], [5.06, 7.739, 21.574], [3.808, 7.743, 23.158], [3.81, 4.242, 23.163], [10.278, 0.668, 19.464], [10.092, 5.749, 15.687], [8.687, 6.692, 18.304], [1.224, 5.995, 22.055], [1.244, 1.1, 15.455], [6.316, 5.762, 20.027], [6.474, 5.989, 22.06], [7.588, 7.741, 21.773], [5.06, 4.24, 21.578], [10.311, 0.741, 21.575], [1.074, 6.262, 19.731], [10.357, 5.994, 23.528], [3.894, 2.906, 15.043], [9.12, 9.37, 19.615], [6.236, 2.547, 19.861], [2.338, 7.745, 21.767], [2.339, 0.744, 21.77], [6.412, 9.889, 19.944], [6.473, 2.487, 22.061], [6.32, 4.822, 15.789], [1.222, 9.494, 22.056], [0.473, 2.027, 12.179], [5.087, 0.84, 19.532], [10.352, 9.494, 23.531], [1.225, 2.493, 22.058], [2.663, 2.494, 23.587], [9.243, 9.212, 12.361], [6.024, 0.541, 17.656], [1.127, 9.414, 19.779], [8.017, 4.691, 13.602], [5.099, 9.49, 23.529], [9.061, 4.238, 23.159], [5.105, 2.49, 23.535], [5.107, 5.994, 23.534], [7.909, 9.49, 23.594], [2.339, 4.243, 21.772], [5.971, 5.211, 17.743], [1.91, 6.047, 17.849], [10.311, 4.239, 21.573], [2.0, 9.337, 17.965], [9.82, 4.053, 16.352], [2.821, 8.448, 12.772], [4.768, 8.504, 17.84], [10.168, 7.952, 14.54], [8.92, 6.681, 12.172], [10.05, 0.142, 14.492], [5.878, 7.809, 14.43], [7.506, 1.062, 15.63], [0.592, 7.817, 17.63], [8.799, 1.564, 14.474], [4.82, 0.821, 15.281], [8.027, 4.065, 16.38], [3.866, 9.925, 18.542], [6.929, 6.454, 18.579], [2.409, 1.829, 14.051], [6.372, 8.046, 18.209], [8.694, 1.162, 18.519], [0.792, 6.373, 14.374], [2.597, 9.931, 15.888], [1.604, 3.358, 12.768]]}, "structure_after_r2SCAN": {"cell_angstrom": [10.5, 10.5, 29.0], "elements": "Si Si O O O O Si Si O Si Si Si O O Si O O O O O Si Si Si O Si Si O O Si Si O Si O O O O O Si Si O O O O O O O O O O O Si O Si O O O Si O O O Si O O O O O O O O Si Si O O O O O Hf Hf Hf O O O Hf O O O O O Hf O Hf O Hf O O O O Hf O O Hf O Hf Hf Hf O O Hf Hf O Hf O O O O O Hf O O O O O Hf Hf Hf O Hf O Hf O O O O O O Hf O O O O O Hf O Hf Ga Ga Al O O O Ga O O Ga O O O Al O O O Ga O Ga", "tags": "11101110100010000010101010011111000100001110011001001010010111100110010111211111121212222121212112221222111211222212111221212112221111222222112111111111111111111111", "positions_angstrom": [[10.23, 9.303, 13.58], [8.202, 1.027, 9.38], [1.789, 5.631, 9.691], [2.651, 1.291, 7.402], [4.167, 9.106, 13.83], [6.832, 8.196, 13.031], [4.016, 9.83, 15.25], [8.625, 1.405, 6.293], [4.984, 8.826, 16.1], [2.862, 2.906, 7.333], [1.826, 6.92, 8.686], [10.411, 3.842, 6.243], [4.035, 4.74, 15.892], [6.499, 3.457, 7.566], [7.624, 4.631, 7.61], [4.256, 3.054, 6.411], [7.015, 5.874, 6.786], [8.949, 10.359, 5.87], [2.481, 2.33, 16.531], [7.37, 8.236, 5.744], [0.503, 1.529, 10.608], [3.783, 0.12, 7.44], [2.063, 4.018, 9.904], [3.461, 9.398, 6.409], [8.042, 8.066, 11.984], [7.291, 8.768, 8.951], [8.755, 1.414, 7.936], [10.143, 2.512, 15.409], [9.166, 5.151, 12.544], [7.717, 3.879, 10.401], [0.834, 2.901, 9.726], [6.93, 3.53, 13.024], [2.096, 7.242, 5.539], [6.136, 8.044, 8.061], [7.091, 1.838, 5.807], [2.382, 6.779, 13.494], [9.135, 4.276, 7.156], [0.604, 6.722, 6.027], [6.324, 7.329, 6.597], [3.176, 3.6, 8.791], [7.065, 6.827, 15.606], [1.264, 9.425, 13.195], [7.501, 2.353, 9.965], [7.843, 4.937, 9.174], [9.776, 2.42, 5.661], [7.568, 8.141, 10.433], [1.568, 8.375, 9.37], [1.421, 3.504, 6.826], [3.222, 7.095, 7.862], [9.076, 4.177, 11.265], [3.409, 7.758, 6.384], [8.639, 8.682, 7.992], [6.028, 1.369, 16.281], [4.869, 7.239, 5.875], [3.332, 8.91, 11.183], [10.0, 7.893, 5.762], [8.78, 8.806, 6.343], [1.643, 0.38, 10.317], [7.026, 10.352, 9.198], [6.527, 4.038, 11.53], [3.275, 5.752, 14.681], [0.166, 4.972, 13.184], [2.62, 3.839, 11.39], [5.224, 0.85, 7.215], [3.758, 9.966, 8.901], [2.702, 4.31, 14.008], [4.8, 6.313, 14.348], [0.204, 5.249, 5.406], [0.657, 6.54, 7.644], [2.553, 9.573, 9.946], [5.748, 2.313, 6.694], [9.563, 0.813, 10.25], [3.193, 7.589, 17.927], [0.907, 2.296, 19.874], [7.847, 2.503, 23.609], [5.458, 2.847, 16.514], [8.873, 7.357, 16.284], [5.055, 4.182, 19.438], [7.632, 9.962, 18.318], [7.773, 2.158, 13.099], [3.731, 2.382, 19.261], [2.597, 6.008, 23.603], [10.049, 7.635, 19.517], [10.288, 2.506, 23.552], [0.67, 4.288, 17.597], [7.849, 6.002, 23.604], [2.59, 9.507, 23.606], [10.242, 7.758, 21.595], [8.993, 7.755, 23.182], [5.676, 3.552, 14.064], [6.406, 9.503, 22.082], [3.116, 4.721, 18.7], [8.994, 0.752, 23.184], [2.086, 6.25, 15.777], [7.519, 4.249, 21.792], [8.569, 9.186, 16.753], [0.882, 0.587, 17.66], [3.74, 0.754, 23.182], [4.992, 0.753, 21.597], [7.522, 0.75, 21.796], [2.038, 2.957, 18.402], [4.993, 7.752, 21.595], [3.74, 7.756, 23.179], [3.743, 4.255, 23.183], [10.221, 0.679, 19.481], [10.012, 5.761, 15.714], [8.609, 6.685, 18.328], [1.157, 6.008, 22.076], [1.172, 1.109, 15.465], [6.248, 5.768, 20.047], [6.407, 6.002, 22.081], [7.52, 7.754, 21.794], [4.992, 4.253, 21.599], [10.244, 0.754, 21.596], [0.999, 6.272, 19.763], [10.289, 6.007, 23.549], [3.818, 2.912, 15.053], [9.053, 9.379, 19.615], [6.158, 2.554, 19.885], [2.27, 7.758, 21.788], [2.272, 0.757, 21.79], [6.357, 9.908, 19.959], [6.406, 2.5, 22.082], [6.23, 4.845, 15.792], [1.154, 9.507, 22.076], [0.449, 2.03, 12.162], [5.015, 0.842, 19.556], [10.284, 9.507, 23.551], [1.157, 2.506, 22.078], [2.595, 2.507, 23.608], [9.142, 9.22, 12.394], [5.947, 0.564, 17.679], [1.062, 9.427, 19.803], [7.954, 4.716, 13.59], [5.031, 9.503, 23.549], [8.994, 4.251, 23.179], [5.037, 2.503, 23.556], [5.039, 6.007, 23.555], [7.842, 9.503, 23.614], [2.271, 4.256, 21.792], [5.893, 5.213, 17.756], [1.834, 6.049, 17.878], [10.243, 4.252, 21.593], [1.931, 9.342, 17.986], [9.74, 4.066, 16.374], [2.745, 8.452, 12.774], [4.695, 8.5, 17.86], [10.084, 7.964, 14.562], [8.898, 6.686, 12.164], [9.973, 0.152, 14.5], [5.801, 7.812, 14.435], [7.424, 1.04, 15.649], [0.518, 7.819, 17.664], [8.721, 1.576, 14.512], [4.738, 0.819, 15.298], [7.944, 4.091, 16.365], [3.796, 9.916, 18.569], [6.851, 6.454, 18.596], [2.327, 1.836, 14.061], [6.301, 8.05, 18.232], [8.638, 1.176, 18.539], [0.711, 6.384, 14.393], [2.518, 9.935, 15.899], [1.559, 3.367, 12.761]]}, "run_times": ["melt and quench of 2 cells with the learned potential PET-MAD, 64 runs (164 atoms): 2,758 to 4,999 s each on 4 vCPUs (AMD EPYC, Intel Xeon).", "r²SCAN relaxation, 128 runs (164 atoms): 114 to 558 s each on 16 vCPUs (AMD EPYC, Intel Xeon).", "HSE06 single point, 4 runs (164 atoms): 427 to 525 s each on 16 vCPUs (AMD EPYC)."]}